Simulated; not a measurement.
{"formula": "Sr2PdAl2", "space_group": "C2/c", "property": "electric field gradients and quadrupole couplings", "method": {"name": "r²SCAN", "program": "our DFT code", "known_error": "In our tests on 74 crystals, 83 quadrupole couplings of various elements lay typically 10% from the measured ones, and within 25% four times in five, though small ones can be far off."}, "notes": ["The gradients are for atoms at rest. Vzz is the tensor's principal value of largest size. A coupling is the size of eQVzz/h, for the isotope's tabulated quadrupole moment Q (Stone, IAEA, INDC(NDS)-0833, 2021).", "The gradient at Pd is what is left of large parts that cancel. In our repeats of gradients over 0.3 × 10²¹ V/m² that passed our other checks, our DFT code's and VASP's sizes differed by over a quarter at 3 of 36 sites of Pd and 12 of 55 of Pt."], "caution": "Some of these results are doubtful; see the notes after them.", "values": {"sites": {"Sr": {"Vzz_1e21_V_per_m2": 6.12, "asymmetry": 0.96, "isotope": "87Sr", "quadrupole_coupling_size_MHz": 45.1, "highest_NQR_line_MHz": 6.93}, "Pd": {"Vzz_1e21_V_per_m2": 7.49, "asymmetry": 0.91, "isotope": "105Pd", "quadrupole_coupling_size_MHz": 120, "highest_NQR_line_MHz": 32.1}, "Al": {"Vzz_1e21_V_per_m2": -2.6, "asymmetry": 0.89, "Vzz_axis": "at 32° to its shortest bond (to Pd)", "isotope": "27Al", "quadrupole_coupling_size_MHz": 9.22, "highest_NQR_line_MHz": 2.48}}}, "structure": {"cell": {"a": 9.795, "b": 7.441, "c": 7.599, "beta": 101.52}, "sites": [["Sr", "8f", 0.1952, 0.0477, 0.2943], ["Pd", "4e", 0, 0.3913, 0.25], ["Al", "8f", 0.0299, 0.3207, 0.936]], "relaxed_in": "r²SCAN", "starting_structure": "a calculated one from the Alexandria database"}, "ground_state": {"method": "r²SCAN", "program": "our DFT code", "energy_above_hull_meV_per_atom": 37, "magnetic_order": "none"}, "notes_on_the_results": {"notes": ["By Löwdin's projections, Al's p orbital along the axis of Vzz holds 0.84 electrons, and the two across it 0.74 each on average. These counts move charge from anions to cations, so they compare only between sites with like neighbours, and to about 0.03 electron. In our tests an imbalance of under 0.2 electron followed the gradient poorly.", "At Sr and Pd, a coarser mesh of k-points may change the gradient by up to a quarter, or by 0.04 × 10²¹ V/m² where it is small.", "Where the asymmetry is near 1, Vzz's sign and axis say little."]}, "run_times": {"this_property": ["Our DFT code, r²SCAN single point with electric field gradients, 2 runs (10 atoms): 20 s (784 k-points) and 27 s (1,568 k-points) on 16 vCPUs (AMD EPYC).", "Our DFT code, r²SCAN single point (10 atoms, 320 k-points): 12 s on 16 vCPUs (AMD EPYC).", "Together these used 16 vCPU-minutes."]}}